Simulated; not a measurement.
{"formula": "AsIO5", "space_group": "Cc", "property": "relaxed structure and formation energy", "method": {"name": "r²SCAN", "program": "our DFT code", "known_error": "On oxides and halides in our tests, it missed measured formation enthalpies by 0.07 eV per atom and volumes by 1% on average. Its competing phases and elements may have used any of our builds. Put on one zero, their energies agreed within 0.13 meV per atom in nine of ten, but about one magnetic run in fifty ended in another state."}, "notes": ["The values with spin–orbit coupling rest on a further run, with no atom moved. All the others leave it out. In our tests on six compounds, our DFT code and VASP differed by 0.01 eV per atom on average in the coupling's effect on the formation energy.", "The hull is built from a list of measured and predicted phases of these elements, in the same method. Most of those were relaxed by a learned potential and then loosely by DFT, which in a few left the potential's cell as it was.", "A label such as O1 counts that element's sites, in the structure's order.", "Our list of phases has no other structure of this formula, so none was compared.", "The gap in r²SCAN is typically 20 to 30% too narrow, by our tests."], "values": {"formation_energy_eV_per_atom": -0.666, "energy_above_hull_meV_per_atom": 49, "cohesive_energy_eV_per_atom": 3.28, "band_gap_eV": 3.05, "gap_is_direct": false, "least_direct_gap_eV": 3.1, "density_g_per_cm3": 4.4, "volume_Å3_per_atom": 15.2, "magnetic_order": "none", "formation_energy_with_spin_orbit_eV_per_atom": -0.656, "band_gap_with_spin_orbit_eV": 3.0, "least_direct_gap_with_spin_orbit_eV": 3.04, "dimensions_of_bonding": 3, "is_polar": true, "nearest_neighbours_Å": {"As–O": 1.68, "I–O": 1.75}, "neighbours": {"As": "4 O (1 at 1.68, 1 at 1.69 and 2 at 1.70 Å) [AsO₄ tetrahedron, angles 105 to 117°]", "I": "5 O (1 at 1.75 and 4 at 2.08 to 2.11 Å) [IO₅ square pyramid]", "O1": "1 I at 1.75 Å", "O2, O3, O4 and O5": "1 As at 1.68 to 1.70 Å and 1 I at 2.08 to 2.11 Å (As–O–I 134 to 141°)"}, "lowest_mixture_of_other_formulas": [{"formula": "I2O5", "space_group": "P2_1/c", "share_of_atoms": 0.5, "formation_energy_eV_per_atom": -0.221, "structure_is_from": "the Materials Project"}, {"formula": "As2O5", "space_group": "P2_12_12_1", "share_of_atoms": 0.5, "formation_energy_eV_per_atom": -1.209, "structure_is_from": "the Materials Project"}], "energy_above_that_mixture_meV_per_atom": 49}, "structure": {"cell": {"a": 7.938, "b": 7.296, "c": 8.132, "beta": 115.31}, "sites": [["As", "4a", 0, 0.1388, 0], ["I", "4a", 0.2481, 0.2484, 0.7486], ["O", "4a", 0.0526, 0.3427, 0.5708], ["O", "4a", 0.1219, 0.2788, 0.925], ["O", "4a", 0.1533, 0.0196, 0.182], ["O", "4a", 0.3495, 0.4848, 0.3203], ["O", "4a", 0.3807, 0.2181, 0.5741]], "relaxed_in": "r²SCAN", "before_relaxation": {"source": "a calculated one from the Alexandria database", "space_group": "Cc", "cell": {"a": 8.065, "b": 7.579, "c": 8.179, "beta": 115.84}, "sites": [["As", "4a", 0, 0.1322, 0], ["I", "4a", 0.2436, 0.252, 0.7443], ["O", "4a", 0.0482, 0.3425, 0.5615], ["O", "4a", 0.1173, 0.2732, 0.922], ["O", "4a", 0.1588, 0.0125, 0.1817], ["O", "4a", 0.3406, 0.4862, 0.3182], ["O", "4a", 0.3887, 0.2246, 0.5824]]}}, "notes_on_the_results": {"notes": ["DFT reaches this structure both by itself and after a learned potential has taken the relaxation's first steps. No distortion of lower symmetry was looked for, except any that an order of spins or orbitals brings, so the crystal may be unstable against one.", "Through its 4 O, As shares corners with 4 I. Through its 5 O, I shares corners with 4 As.", "The formation energy is relative to black As (not its usual form), solid I₂ and O₂ molecules.", "No moments survive from a start with parallel spins.", "The band gap is indirect, from Γ to the zone-boundary point k = (0.5, 0.5, −0.5). The least direct gap lies at Γ. Here k is in the reciprocal axes of the conventional cell."]}, "run_times": {"relaxation_and_ground_state": ["The learned potential PET-MAD, first guess at the structure, which DFT may not use (14 atoms): 13 s on 4 vCPUs (AMD EPYC).", "Our DFT code, r²SCAN single point, 4 runs (14 atoms): from 10 s (32 k-points) to 21 s (192 k-points) on 4 vCPUs, summing to 63 s.", "Our DFT code, r²SCAN relaxation, 2 runs (14 atoms): 17 s (32 k-points, 8 steps) and 31 s (45 k-points, 10 steps) on 4 vCPUs (Intel Xeon 6975P-C).", "Our DFT code, r²SCAN single point with band energies, 2 runs (14 atoms, 48 k-points): 26 s (bands at 23 k-points) and 46 s (bands at 96 k-points) on 4 vCPUs (Intel Xeon).", "Our DFT code, r²SCAN+SOC single point with band energies (14 atoms, 32 k-points, bands at 12 k-points): 24 s on 4 vCPUs (AMD EPYC).", "Together these used 15 vCPU-minutes."]}}